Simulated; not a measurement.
{"formula": "VO(PO4)", "space_group": "C2/m", "property": "refractive index and optical absorption", "method": {"name": "r²SCAN+rVV10 by independent particles, moved to HSE06's gap, without excitons, local fields, phonons or spin–orbit coupling", "program": "dft", "known_error": "In our tests on 54 crystals with direct gaps over 1.2 eV, it missed the refractive index measured below the gap by 3% on average, while Abbe numbers were about a quarter too high, and absorption near the edge was often only half the measured."}, "notes": ["Local fields would lower the index and the absorption most for light polarised perpendicular to its layers. In our tests on four layered semiconductors, that index less the one within the layers was 0.2 to 0.6 too high, so a large birefringence may be half the real one, and a small one many times too small or of the wrong sign.", "The onsets share the error of HSE06's gap. In our tests on 25 oxides of early transition metals to which it gave 2 to 4 eV, HSE06 missed the measured gap, mostly an edge of absorption, by 0.4 eV on average, and was usually too wide.", "The remaining notes are on the crystal's structure and ground state.", "In our tests on thirteen oxides of pentavalent V, the gap in r²SCAN was from 13% narrower than the measured one to 30% wider, and more often wider."], "caution": "The crystal's structure or ground state is in some doubt; see the notes after the results.", "structure": {"cell": {"a": 8.678, "b": 6.184, "c": 6.199, "beta": 105.39}, "sites": [["V", "4i", 0.1841, 0, 0.2204], ["P", "4i", 0.2463, 0, 0.752], ["O", "4i", 0.1221, 0, 0.8909], ["O", "4i", 0.1525, 0, 0.5043], ["O", "4i", 0.3693, 0, 0.2746], ["O", "8j", 0.1457, 0.3004, 0.1953]], "relaxed_in": "r²SCAN+rVV10", "starting_structure": "a calculated one from the Materials Project"}, "values": {"refractive_index_at_long_wavelengths": 2.0, "electronic_permittivity": 3.99, "refractive_index_at_589_nm": 2.07, "refractive_index_at_589_nm_by_polarisation": {"at 27° from a": 2.03, "at 11° from c": 2.07, "along b": 2.12}, "birefringence_at_long_wavelengths": 0.049, "birefringence_at_589_nm": 0.088, "abbe_number": 18, "onset_of_direct_absorption_at_1_per_μm_eV": 3.66, "onset_above_band_gap_eV": 0.31, "onset_of_direct_absorption_at_10_per_μm_eV": 3.78, "direct_absorption_at_589_nm_per_μm": 0, "efficiency_of_an_ideal_solar_cell_0.5_μm_thick_by_direct_absorption_percent": 0.6}, "ground_state": {"method": "r²SCAN+rVV10", "program": "dft", "energy_above_hull_meV_per_atom": 23, "magnetic_order": "none"}, "notes_on_the_results": {"notes": ["Every transition is moved up by 1.36 eV, which makes the least direct gap 3.63 eV, as in HSE06. The band gap in HSE06 is 3.35 eV, and without phonons nothing is absorbed between the two.", "The transition across r²SCAN+rVV10's least direct gap, at Γ, is forbidden or nearly so: its Kane energy 2|p|²/m is under 0.01 eV. The first transition at that point whose mean Kane energy is 1 eV or more lies 2.73 eV higher.", "Some polarisation reaches 1 per μm at 3.65 eV, and at 4.01 eV all of them do, a spread of 0.36 eV. The first polarisation lies along b and the last nearly perpendicular to the bc plane, 90° apart.", "Up to 11 eV, the mean ε₂, smoothed, has 5 peaks, of which the lowest in energy and the most prominent are 3.2 at 4.5 eV, 3.8 at 6.6 eV, 5.2 at 7.9 eV and 2.7 at 10.2 eV.", "The remaining notes are on the crystal's structure and ground state.", "The crystal lies 23 meV per atom above another structure of this formula, one from the Materials Project in space group P4/n."]}, "run_times": {"this_property": ["HSE06 single point with band energies (14 atoms, 75 k-points, bands at 5 k-points): 20 s on 16 vCPUs (AMD EPYC).", "r²SCAN+rVV10 single point with independent-particle optics, 2 runs (14 atoms, 147 k-points): 22 s (1 k-point for the optics, 30 empty bands) and 4.1 min (48 empty bands) on 4 vCPUs (AMD EPYC).", "Together these used 23 vCPU-minutes."]}}